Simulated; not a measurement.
{"formula": "Cd2ZnTe2Se", "space_group": "Cmc2_1", "property": "large polarons", "method": {"name": "r²SCAN+rVV10, by Fröhlich's model and Feynman's solution of it, from the band masses, the Born charges and the vibrations at Γ, with the response to a field in r²SCAN", "program": "dft", "known_error": "In our tests on six simple semiconductors and halides, the electrons' coupling lay within 20% of the value that follows from measurements in five (listed by Devreese, arXiv:cond-mat/0004497) and was half of it in CuCl (whose measured phonon we took from memory), and holes, edges of d or f bands and compounds of Pb, Bi or Po weren't tested."}, "notes": ["Spin–orbit coupling is left out. Where an edge is made of the levels of Te or Se, other than s levels, it can change that carrier's mass severalfold, and the other values change with the mass.", "Masses are in electron masses, at the polar phonons' energy from each band edge, and α is the Fröhlich coupling. The model leaves out short-range forces, which can trap a carrier whatever its α.", "The remaining notes are on the crystal's structure and ground state.", "The gap in r²SCAN+rVV10 is typically 20 to 30% too narrow, by our tests.", "With spin–orbit coupling a gap in r²SCAN+rVV10 is usually too narrow, so it needn't be nearer the real one than the gap without."], "caution": "Some of these results are doubtful; see the notes after them.", "values": {"electron_frohlich_coupling": 0.327, "electron_polaron_binding_meV": 7.5, "electron_polaron_mass_m_e": 0.11, "hole_frohlich_coupling": 0.731, "hole_polaron_binding_meV": 17, "hole_polaron_mass_m_e": 0.53, "mean_longitudinal_polar_phonon_meV": 23}, "structure": {"cell": {"a": 13.283, "b": 7.594, "c": 7.158}, "sites": [["Cd", "8b", 0.1564, 0.1779, 0], ["Zn", "4a", 0, 0.3558, 0.4768], ["Te", "8b", 0.1562, 0.1794, 0.6063], ["Se", "4a", 0, 0.3562, 0.1321]], "relaxed_in": "r²SCAN+rVV10", "starting_structure": "a calculated one from the Alexandria database"}, "ground_state": {"method": "r²SCAN+rVV10", "program": "dft", "energy_above_hull_meV_per_atom": 30, "magnetic_order": "none"}, "notes_on_the_results": {"notes": ["ε∞ is 7.15 and ε₀ is 10.2, and 1/ε∞ − 1/ε₀, as a mean over directions, is 0.0419. The longitudinal polar modes that screen most lie between 19 and 27 meV.", "Electrons, at Γ: the conductivity mass is 0.10, and α uses ⟨√m⟩² = 0.10. Summed over the polar modes, α is 0.33, and with a mean phonon of 23 meV the length √(ħ/2mω) is 40.4 Å. The polaron is bound by 7.5 meV, and its mass is 0.11.", "Holes, at Γ: the conductivity mass is 0.44, and α uses ⟨√m⟩² = 0.50. Summed over the polar modes, α is 0.73, and with a mean phonon of 23 meV the length √(ħ/2mω) is 18.3 Å. The polaron is bound by 16.9 meV, and its mass is 0.53. With the band's anisotropy, the coupling adds to the polaron's mass, to first order, as α = 1.06 would in a round band. By direction and band, the masses run from about 0.095 to 1.2 or more, so one mass stands for them only roughly.", "Each band within 0.12 eV of an edge is calculated out to 0.4 Å⁻¹ from it, and interpolated smoothly between the calculated directions. The conductivity mass is from the carriers' mean squared speed in those bands, by Boltzmann's weights. Their kT is set to two fifths of the phonons' energy, so that a parabolic band's current would be carried at that energy.", "For the coupling and the range of masses, a band is taken as a parabola in each direction, which understates α and the polaron's mass where it flattens further out. Where it doesn't reach the phonons' energy, the parabola is fitted where it comes nearest to that, and is rough. In the coupling, a split-off band counts by its Boltzmann factor at 300 K, or is left out if it's over 0.04 eV away and flat in some direction. A polaron's mass is the conductivity mass times the factor that Feynman's whole solution gives for the ellipsoid that best fits its band.", "With so narrow a calculated gap, ε∞ and a light band's mass can be far off, and the polarons' values with them."]}, "run_times": {"this_property": ["r²SCAN+rVV10 finite-difference Γ-point phonons with their ground state (12 atoms, 72 k-points): 3.7 min on 16 vCPUs (AMD EPYC).", "r²SCAN DFPT permittivity and Born charges with their ground state (12 atoms, 72 k-points, 6×6×6 k-mesh for the density and further k-points of its own for the field's response): 8.9 min on 4 vCPUs (Intel Xeon 6975P-C).", "r²SCAN+rVV10 single point with band energies (12 atoms, 36 k-points, bands at 56 k-points): 18 s on 16 vCPUs (AMD EPYC).", "Together these used 1.7 vCPU-hours."]}}